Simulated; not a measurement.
{"formula": "SrRuO3", "space_group": "C222_1", "property": "lattice thermal conductivity", "of": {"temperature_K": 300}, "method": {"name": "the phonons' Boltzmann equation by relaxation times, with three-phonon and isotope scattering but none by electrons or spins, and wave-like tunnelling between branches, on forces from r²SCAN", "program": "The DFT code and phono3py 4.13, with our own scripts for the force constants", "known_error": "In our tests near 300 K, some in PBEsol, crystals that were too anharmonic for this method or had imaginary modes came out at 0.3 to 4 times the measured value."}, "notes": ["The crystal is taken as perfectly ordered, and any mixing of its elements on one kind of site, as in a solid solution, would usually lower the conductivity, and greatly if their masses differ widely.", "The forces are those of the antiferromagnetic state that was calculated, at 0 K. Heat that the spins carry is left out, and so is their scattering of phonons. That scattering would lower the lattice's part, above all where the spins are disordered. In r²SCAN the crystal has no gap, or one of under 0.1 eV. Heat that electrons carry, which is most of a good metal's, is left out, and so is their scattering of phonons. In our test, InAs, InSb and black phosphorus, whose calculated gaps are under 0.1 eV, came within 13% of their measured conductivities. Cu, TiC and θ-TaN came within 15% of the lattice's part in published calculations that have that scattering, but W was 4 times as high. Al was about 2 to 3.5 times as high as published even without it. TiN, HfN, TaC and NbC, which were checked for their high values, were 4 to 9 times as high as published lattice parts.", "An element's sites are numbered in the order in which the structure lists them.", "The supercells' electrons are smeared by 0.2 eV, which weakens any anomaly that comes from the Fermi surface.", "The remaining notes are on the crystal's structure and ground state.", "Without a U, r²SCAN can turn an insulating oxide or halide with moments into a metal.", "r²SCAN can give a metal moments that are too large, or that the real one lacks, and can choose the wrong order."], "caution": "Some of these results are doubtful; see the notes after them.", "values": {"conductivity_W_per_m_K": null}, "structure": {"cell": {"a": 5.597, "b": 9.635, "c": 9.388}, "sites": [["Sr", "4a", 0.0328, 0, 0], ["Sr", "4b", 0, 0.3454, 0.25], ["Ru", "8c", 0.0365, 0.3309, 0.8828], ["O", "4a", 0.5765, 0, 0], ["O", "4b", 0, 0.8308, 0.25], ["O", "8c", 0.1731, 0.2492, 0.4723], ["O", "8c", 0.2368, 0.4104, 0.7231]], "relaxed_in": "r²SCAN", "starting_structure": "a calculated one from the Open Quantum Materials Database"}, "ground_state": {"method": "r²SCAN", "program": "dft", "energy_above_hull_meV_per_atom": 27, "magnetic_order": "antiferromagnetic"}, "notes_on_the_results": {"notes": ["The conductivity isn't settled, since the fitted force constants give imaginary phonons, among them one of 21i cm⁻¹ at Γ, with 49% of its kinetic energy on O (22% on O3 and 19% on O1), 29% on Ru and 22% on Sr (14% on Sr1), so the crystal may be unstable at 0 K in this method, though the error from the fit or the k-points can be as large in a soft mode.", "With the imaginary modes simply left out, phono3py gives 1.7 W/(m K) at 300 K, as a mean over directions, with principal values from 1.5 to 1.9. That is by relaxation times and tunnelling, and without four-phonon scattering. It may be far off, and counts as no value. In our test in DFT, five real crystals with modes of up to 110i cm⁻¹ came out at 0.3 to 1.9 times their measured conductivities.", "Its harmonic spectrum, by frozen waves, has a mode of 22i cm⁻¹ at Γ, so the crystal may distort at 0 K, and all of this is for the undistorted structure. r²SCAN can invent an imaginary mode in a magnetic metal: in our test it gave a stable ferromagnet (hcp Co) a large one, in two programs. In those waves only one wavevector has an imaginary mode, as in that test, so it may well be invented, and the same error may be in the other modes.", "The remaining notes are on the crystal's structure and ground state.", "The crystal lies 27 meV per atom above another structure of this formula, one from the Materials Project in space group Pnma.", "The ground state leaves out spin–orbit coupling, which is strong on Ru, and can change or remove the moments, and with them the order and any gap."]}, "run_times": {"this_property": ["Drawing of randomly displaced supercells: 2 s on 4 vCPUs (Intel Xeon).", "r²SCAN single point, 74 runs (spin-polarised): from 60 s (60 atoms, 3×3×3 k-mesh) to 6.5 min (100 atoms, 48 k-points) on 16 vCPUs (AMD EPYC), summing to 3.2 h.", "phono3py, harmonic phonons, after a fit of force constants to given forces (20 atoms, 350 q-points): 2.1 min on 16 vCPUs (AMD EPYC).", "phono3py, phonon Boltzmann transport by relaxation times with three-phonon scattering, after a fit of force constants to given forces (20 atoms, 350 q-points): 3.3 min on 16 vCPUs (AMD EPYC).", "Together these used 52 vCPU-hours."]}}